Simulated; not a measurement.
{"formula": "GaTi2V2Se8", "space_group": "Imm2", "property": "surface energy and band edges", "of": {"face": "(1 1 0)", "terminations": ["4 Se, with TiV at 0.21 Å beneath it as cut", "4 Se, with TiV at 0.21 Å beneath it as cut"]}, "method": {"name": "r²SCAN on a slab, with HSE06 for the band edges that are marked so", "program": "dft", "known_error": "Magnets with a gap are untested, and on ten faces of other crystals ionisation energies were on average 0.8 eV too low in r²SCAN and 0.4 eV off in HSE06, and up to 1.7 and 1.1 too low."}, "notes": ["The slab was started in the crystal's magnetic order, and no other was tried at the face.", "The moments are sizes, for each element's outermost atoms, however deep those lie. Each is within a sphere whose radius is about 0.4 of its atom's shortest bond, so a change in that bond at the face changes the value by that alone.", "The cut breaks 3.7 Ti–Se (2.69 Å) and 3.7 V–Se (2.67 Å) bonds per nm², for the two new faces together.", "The slab's two sides end in the same planes, but their atoms may lie differently, so its energy and stress are their means, and any pair of numbers has one for each.", "The slab's atoms weren't shaken in DFT, so any distortion that orders the orbitals at the face may have been missed. In our tests with a U on six faces whose ions have a choice of orbitals, shaking lowered two surface energies, by 12 and 23%.", "The slab is bare and stoichiometric. A learned potential (PET-OMat) chose its cut and starting positions, from which r²SCAN relaxed it, with its middle held. A reconstruction may have been missed.", "The remaining notes are on the crystal's structure and ground state.", "r²SCAN can choose the wrong magnetic order, or give one to a crystal that really has none."], "caution": "The crystal's structure or ground state is in some doubt; see the notes after the results.", "structure": {"cell": {"a": 7.324, "b": 7.381, "c": 10.476}, "sites": [["Ga", "2a", 0, 0, 0], ["Ti", "4d", 0, 0.2256, 0.3869], ["V", "4c", 0.2158, 0, 0.6044], ["Se", "4c", 0.2477, 0, 0.3639], ["Se", "4c", 0.2613, 0, 0.8563], ["Se", "4d", 0, 0.2604, 0.6186], ["Se", "4d", 0, 0.2759, 0.127]], "relaxed_in": "r²SCAN", "starting_structure": "a guess, made by putting other elements into another crystal's structure, and relaxing or resizing it with learned potentials", "slab": {"atoms": 78, "thickness_A": 15.6, "surface_cell": {"a": 7.38, "b": 14.76, "gamma": 90.4}}}, "values": {"mean_surface_energy_J_per_m2": 0.31, "ionisation_energy_eV": [5.45, 5.45], "electron_affinity_eV": [5.25, 5.24], "ionisation_energy_hse06_eV": [6.02, 6.02], "electron_affinity_hse06_eV": [5.09, 5.08], "mean_tensile_surface_stress_averaged_over_directions_N_per_m": 1.0, "outer_atoms_move_out_from_slab_middle_A": [{"Se": {"least": 0.0, "greatest": 0.14}}, {"Se": {"least": 0.0, "greatest": 0.13}}], "moment_within_spheres_of_topmost_atoms_μB": [{"Ti": 0.22, "V": 1.82}, {"Ti": 0.19, "V": 1.82}], "their_moment_within_spheres_in_the_crystal_μB": [{"Ti": 0.33, "V": 1.9}, {"Ti": 0.3, "V": 1.9}]}, "ground_state": {"method": "r²SCAN", "program": "dft", "energy_above_hull_meV_per_atom": 0, "magnetic_order": "antiferromagnetic"}, "notes_on_the_results": {"notes": ["The remaining notes are on the crystal's structure and ground state.", "Calculated moments can open a gap as narrow as this crystal's in one that is really a metal, as r²SCAN's do in TaSe₂, though a real gap may also be wider."]}, "run_times": {"this_property": ["The learned potential PET-OMat, first guess at the structure, which DFT may not use (26 atoms): 9 s on 4 vCPUs (AMD EPYC).", "The learned potential PET-OMat, screening and relaxations of candidate slabs, 4 runs: from 1.8 min (at most 96 atoms, 1 face) to 3.5 min (at most 96 atoms, 9 faces) on 16 vCPUs, summing to 10 min.", "r²SCAN single point, 19 runs (spin-polarised): from 45 s (26 atoms, 48 k-points) to 7.5 min (52 atoms, 64 k-points, cell with vacuum) on 16 vCPUs, summing to 50 min.", "r²SCAN relaxation in a fixed cell, 7 runs (spin-polarised, cell with vacuum): from 70 s (52 atoms, 8 k-points, 5 steps) to 8.3 min (78 atoms, 6 k-points, 6 steps) on 16 vCPUs, summing to 23 min.", "r²SCAN single point with band energies, 4 runs (spin-polarised): from 16 s (26 atoms, 32 k-points, bands at 1 k-point) to 12 min (78 atoms, 8 k-points, bands at 17 k-points, cell with vacuum) on 16 vCPUs, summing to 20 min.", "HSE06 single point with band energies, 2 runs (26 atoms, 15 k-points, bands at 5 k-points, spin-polarised): 75 s to 1.8 min each on 32 vCPUs (Intel Xeon).", "PBEsol+U single point, 2 runs (26 atoms, 4 k-points, spin-polarised): 11 to 16 s each on 4 vCPUs (AMD EPYC).", "PBEsol+U search for the lowest filling of the orbitals (26 atoms, 4 k-points, spin-polarised, light settings): 2.8 min on 4 vCPUs (AMD EPYC).", "HSE06 single point, 3 runs (spin-polarised, cell with vacuum): from 7.3 min (26 atoms, 9 k-points) to 26 min (52 atoms, 6 k-points) on 16 vCPUs, summing to 43 min.", "Together these used 41 vCPU-hours.", "These runs were for 3 cuts of its faces together."]}}